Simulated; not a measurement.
{"formula": "Fe6RhPt", "space_group": "P4/mmm", "property": "relaxed structure and formation energy", "method": {"name": "r²SCAN", "program": "dft", "known_error": "On magnetic metals in our tests, it missed measured formation enthalpies by 0.08 eV per atom and volumes by 2% on average. Its competing phases and elements may have used any of our builds. Put on one zero, their energies agreed within 0.13 meV per atom in nine of ten, but about one magnetic run in fifty ended in another state."}, "notes": ["A learned potential took the relaxation's first steps, and DFT finished it. No distortion of lower symmetry was looked for, except any that an order of spins or orbitals brings, so the crystal may be unstable against one.", "The values with spin–orbit coupling rest on a further run, with no atom moved and the spins started along c. All the others leave it out.", "The hull is built from a list of measured and predicted phases of these elements, in the same method. Most of those were relaxed by a learned potential and then loosely by DFT, which in a few left the potential's cell as it was.", "In our tests the cohesive energies of 22 transition metals missed by 0.4 eV per atom on average, and a compound carries its elements' errors in proportion.", "The states at the Fermi level are averaged over about 0.1 eV.", "A label such as Fe1 counts that element's sites, in the structure's order.", "The formation energy is relative to ferromagnetic bcc Fe, fcc Rh and fcc Pt.", "r²SCAN puts the magnetic metals Cr, Fe and Co too low in energy beside many of their compounds, so one that has been made can seem unstable, most of all where that element is among its competing phases. In our tests, the formation energies of CoSb, Co₂P, Zr₂Co, HfCo₂, FeGe, FeSi and Cr₃Si lay about 0.1 to 0.2 eV per atom above measured ones, but those of Pt's alloys with Cr or Fe (CrPt₃, FePt, FePt₃ and Fe₃Pt) lay about as far below.", "The magnetic orders were compared without spin–orbit coupling, which is strong on Rh, and can change which is lowest.", "r²SCAN can give a metal moments that are too large, or that the real one lacks, and can choose the wrong order."], "values": {"formation_energy_eV_per_atom": -0.16, "energy_above_hull_meV_per_atom": 26, "cohesive_energy_eV_per_atom": 5.05, "band_gap_eV": 0.0, "states_at_fermi_level_per_eV_per_atom": 0.51, "unenhanced_sommerfeld_coefficient_mJ_per_K2_per_mol_of_atoms": 1.19, "density_g_per_cm3": 10.25, "volume_Å3_per_atom": 12.81, "magnetic_order": "ferromagnetic", "kind_of_order_is_decided_in_this_method": true, "net_moment_μB_per_formula_unit": 19.03, "formation_energy_with_spin_orbit_eV_per_atom": -0.158, "band_gap_with_spin_orbit_eV": 0.0, "states_at_fermi_level_with_spin_orbit_per_eV_per_atom": 0.52, "dimensions_of_bonding": 3, "is_polar": false, "nearest_neighbours_Å": {"Fe–Rh": 2.53, "Fe–Fe": 2.55, "Fe–Pt": 2.57}, "neighbours": {"Fe1": "10 Fe (8 at 2.55 and 2 at 2.96 Å), 2 Rh at 2.94 Å and 2 Pt at 2.94 Å", "Fe2": "2 Rh at 2.53 Å, 10 Fe (4 at 2.55 and 6 at 2.91 to 2.98 Å) and 2 Pt at 2.57 Å", "Rh": "12 Fe (8 at 2.53 and 4 at 2.94 Å) and 2 Rh at 2.96 Å", "Pt": "12 Fe (8 at 2.57 and 4 at 2.94 Å) and 2 Pt at 2.96 Å"}, "lowest_mixture_of_other_formulas": [{"formula": "Fe3Pt", "space_group": "Pm-3n", "share_of_atoms": 0.5, "formation_energy_eV_per_atom": -0.207, "structure_is_from": "Alexandria"}, {"formula": "Fe3Rh", "space_group": "P4/mmm", "share_of_atoms": 0.5, "formation_energy_eV_per_atom": -0.165, "structure_is_from": "Alexandria"}], "energy_above_that_mixture_meV_per_atom": 26}, "structure": {"cell": {"a": 5.888, "c": 2.957}, "sites": [["Fe", "2e", 0, 0.5, 0.5], ["Fe", "4j", 0.247, 0.247, 0], ["Rh", "1b", 0, 0, 0.5], ["Pt", "1d", 0.5, 0.5, 0.5]], "relaxed_in": "r²SCAN", "before_relaxation": {"source": "a calculated one from the Alexandria database", "space_group": "P4/mmm", "cell": {"a": 5.883, "c": 2.994}, "sites": [["Fe", "2e", 0, 0.5, 0.5], ["Fe", "4j", 0.2473, 0.2473, 0], ["Rh", "1b", 0, 0, 0.5], ["Pt", "1d", 0.5, 0.5, 0.5]]}}, "notes_on_the_results": {"notes": ["Another structure of this formula, one built by analogy with a form of Mn₆RhPt, in space group P4/mmm too but with its atoms arranged differently, lies 7 meV per atom below the crystal. That structure has a formation energy of −0.167 eV per atom and 12.8 Å³ per atom, and is listed with 8 atoms in its primitive cell. On its own mesh of k-points, that structure's gap is zero in r²SCAN.", "The Fe₃Pt in the mixture lies 52 meV per atom below a measured form, which is in space group Pm-3m (COD 1523353)."]}, "run_times": {"relaxation_and_ground_state": ["The learned potential PET-OMat, first guess at the structure, which DFT may not use (8 atoms): 9 s on 4 vCPUs (AMD EPYC).", "r²SCAN single point, 8 runs (8 atoms): from 8 s (448 k-points, light settings) to 26 s (448 k-points, spin-polarised, light settings) on 4 vCPUs (AMD EPYC), summing to 2.1 min.", "r²SCAN single point, 13 runs (spin-polarised): from 10 s (8 atoms, 448 k-points, light settings) to 34 s (16 atoms, 256 k-points, light settings) on 16 vCPUs (AMD EPYC), summing to 3.7 min.", "r²SCAN relaxation, 4 runs (spin-polarised): from 15 s (8 atoms, 400 k-points, 6 steps) to 56 s (16 atoms, 200 k-points, 10 steps) on 16 vCPUs (AMD EPYC), summing to 2.0 min.", "r²SCAN single point (8 atoms, 448 k-points, spin-polarised, light settings): 39 s on 4 vCPUs (AMD EPYC).", "r²SCAN single point with band energies (8 atoms, 792 k-points, bands at 213 k-points, spin-polarised): 18 s on 16 vCPUs (AMD EPYC).", "r²SCAN single point with density of states (8 atoms, 250 k-points, 2,000-point k-mesh for the density of states, spin-polarised): 13 s on 16 vCPUs (AMD EPYC).", "r²SCAN+SOC single point with density of states (8 atoms, 250 k-points, 2,000-point k-mesh for the density of states): 33 s on 16 vCPUs (AMD EPYC).", "Together these used 2.0 vCPU-hours."]}}